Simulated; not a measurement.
{"formula": "ScZrPt2Sn2", "space_group": "R3m", "property": "relaxed structure and formation energy", "method": {"name": "r²SCAN", "program": "dft", "known_error": "On alloys and other crystals with few anions or none in our tests, it missed measured formation enthalpies by 0.05 eV per atom and volumes by 1.5% on average. Its competing phases and elements may have used any of our builds. Put on one zero, their energies agreed within 0.13 meV per atom in nine of ten, but about one magnetic run in fifty ended in another state."}, "notes": ["A learned potential took the relaxation's first steps, and DFT finished it. No distortion of lower symmetry was looked for, except any that an order of spins or orbitals brings, so the crystal may be unstable against one.", "The values with spin–orbit coupling rest on a further run, with no atom moved. All the others leave it out.", "The hull is built from a list of measured and predicted phases of these elements, in the same method. Most of those were relaxed by a learned potential and then loosely by DFT, which in a few left the potential's cell as it was.", "In our tests the cohesive energies of 22 transition metals missed by 0.4 eV per atom on average, and a compound carries its elements' errors in proportion.", "The states at the Fermi level are averaged over about 0.1 eV.", "A label such as Pt1 counts that element's sites, in the structure's order.", "Our list of phases has no other structure of this formula, so none was compared.", "r²SCAN puts grey tin, the reference for Sn, about 0.1 eV per atom too far below white tin, the metal (against the real difference in Mehl et al., arXiv:2010.07168). So a metal's formation energy can be about 0.1 eV too high for each Sn atom, as our fit to measured intermetallics also finds, with a wide scatter. That changes its energy above the hull only where elemental Sn is a competing phase."], "values": {"formation_energy_eV_per_atom": -1.121, "energy_above_hull_meV_per_atom": 9, "cohesive_energy_eV_per_atom": 5.72, "band_gap_eV": 0.0, "states_at_fermi_level_per_eV_per_atom": 0.53, "unenhanced_sommerfeld_coefficient_mJ_per_K2_per_mol_of_atoms": 1.25, "density_g_per_cm3": 9.76, "volume_Å3_per_atom": 21.67, "magnetic_order": "none", "formation_energy_with_spin_orbit_eV_per_atom": -1.118, "band_gap_with_spin_orbit_eV": 0.0, "states_at_fermi_level_with_spin_orbit_per_eV_per_atom": 0.53, "dimensions_of_bonding": 3, "is_polar": true, "nearest_neighbours_Å": {"Zr–Pt": 2.74, "Pt–Sn": 2.75, "Sc–Pt": 2.77}, "neighbours": {"Sc": "4 Pt (1 at 2.77 and 3 at 2.78 Å) and 6 Sn (3 at 3.16 and 3 at 3.20 Å)", "Zr": "4 Pt (3 at 2.74 and 1 at 2.77 Å) and 6 Sn (3 at 3.19 and 3 at 3.22 Å)", "Pt1": "3 Zr at 2.74 Å, 4 Sn (1 at 2.76 and 3 at 2.78 Å) and 1 Sc at 2.77 Å", "Pt2": "4 Sn (3 at 2.75 and 1 at 2.78 Å), 1 Zr at 2.77 Å and 3 Sc at 2.78 Å", "Sn1": "4 Pt (3 at 2.75 and 1 at 2.76 Å), 3 Sc at 3.20 Å and 3 Zr at 3.22 Å", "Sn2": "4 Pt at 2.78 Å, 3 Sc at 3.16 Å and 3 Zr at 3.19 Å"}, "lowest_mixture_of_other_formulas": [{"formula": "ScPtSn", "space_group": "F-43m", "share_of_atoms": 0.5, "formation_energy_eV_per_atom": -1.107, "structure_is_from": "OQMD"}, {"formula": "ZrPtSn", "space_group": "F-43m", "share_of_atoms": 0.5, "formation_energy_eV_per_atom": -1.153, "structure_is_from": "the Materials Project"}], "energy_above_that_mixture_meV_per_atom": 9}, "structure": {"cell": {"a": 4.506, "c": 22.175}, "sites": [["Sc", "3a", 0, 0, 0], ["Zr", "3a", 0, 0, 0.4973], ["Pt", "3a", 0, 0, 0.1248], ["Pt", "3a", 0, 0, 0.6222], ["Sn", "3a", 0, 0, 0.2492], ["Sn", "3a", 0, 0, 0.7474]], "relaxed_in": "r²SCAN", "before_relaxation": {"source": "a guess, made by putting other elements into another crystal's structure, and relaxing or resizing it with learned potentials", "space_group": "R3m", "cell": {"a": 4.511, "c": 22.124}, "sites": [["Sc", "3a", 0, 0, 0], ["Zr", "3a", 0, 0, 0.4999], ["Pt", "3a", 0, 0, 0.1259], ["Pt", "3a", 0, 0, 0.6238], ["Sn", "3a", 0, 0, 0.251], ["Sn", "3a", 0, 0, 0.7485]]}}, "notes_on_the_results": {"notes": ["The formation energy is relative to hcp Sc (ferromagnetic in r²SCAN, unlike the real metal; the moments lower that metal by about 40 meV per Sc atom), ω-Zr (lower in r²SCAN than its usual form), fcc Pt and grey Sn.", "The ScPtSn in the mixture lies 28 meV per atom below a measured form, which is in space group P-62c (COD 7222598).", "The relaxed crystal is itself among the listed phases, one built by analogy with a form of ScZrNi₂Sn₂.", "No lower state came from starting with parallel or opposed spins."]}, "run_times": {"relaxation_and_ground_state": ["The learned potential PET-MAD, first guess at the structure, which DFT may not use (6 atoms): 10 s on 4 vCPUs (AMD EPYC).", "r²SCAN single point, 7 runs: from 9 s (6 atoms, 64 k-points, spin-polarised) to 29 s (12 atoms, 128 k-points, spin-polarised, light settings) on 4 vCPUs (AMD EPYC), summing to 1.8 min.", "r²SCAN single point, 2 runs (12 atoms, 128 k-points, spin-polarised, light settings): 14 to 15 s each on 16 vCPUs (AMD EPYC).", "r²SCAN relaxation (6 atoms, 256 k-points, 5 steps): 20 s on 4 vCPUs (AMD EPYC).", "r²SCAN single point with band energies (6 atoms, 392 k-points, bands at 180 k-points): 26 s on 4 vCPUs (AMD EPYC).", "r²SCAN single point with density of states (6 atoms, 196 k-points, 1,568-point k-mesh for the density of states): 20 s on 4 vCPUs (AMD EPYC).", "r²SCAN+SOC single point with density of states (6 atoms, 196 k-points, 1,568-point k-mesh for the density of states): 20 s on 16 vCPUs (AMD EPYC).", "Together these used 25 vCPU-minutes."]}}